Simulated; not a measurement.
{"formula": "RbMgInO3", "space_group": "Cmcm", "property": "relaxed structure and formation energy", "method": {"name": "r²SCAN", "program": "dft", "known_error": "On oxides and halides in our tests, it missed measured formation enthalpies by 0.07 eV per atom and volumes by 1% on average. Its competing phases and elements may have used any of our builds. Put on one zero, their energies agreed within 0.13 meV per atom in nine of ten, but about one magnetic run in fifty ended in another state."}, "notes": ["A learned potential took the relaxation's first steps, and DFT finished it. No distortion of lower symmetry was looked for, except any that an order of spins or orbitals brings, so the crystal may be unstable against one.", "The hull is built from a list of measured and predicted phases of these elements, in the same method. Most of those were relaxed by a learned potential and then loosely by DFT, which in a few left the potential's cell as it was.", "A label such as O1 counts that element's sites, in the structure's order.", "The formation energy is relative to bcc Rb, hcp Mg, tetragonal In and O₂ molecules.", "Our list of phases has no other structure of this formula, so none was compared.", "The gap in r²SCAN is typically 20 to 30% too narrow, by our tests."], "values": {"formation_energy_eV_per_atom": -2.08, "energy_above_hull_meV_per_atom": 69, "cohesive_energy_eV_per_atom": 4.31, "band_gap_eV": 2.58, "gap_is_direct": true, "least_direct_gap_eV": 2.58, "density_g_per_cm3": 5.13, "volume_Å3_per_atom": 14.7, "magnetic_order": "none", "dimensions_of_bonding": 3, "is_polar": false, "nearest_neighbours_Å": {"Mg–O": 1.94, "In–O": 2.03, "Rb–O": 2.85}, "neighbours": {"Rb": "12 O (4 at 2.85, 4 at 3.35 and 4 at 3.42 Å), 5 Mg (1 at 3.40, 2 at 3.47 and 2 at 3.50 Å) and 5 In (2 at 3.43, 2 at 3.48 and 1 at 3.52 Å) [distorted RbO₁₂ cuboctahedron]", "Mg": "5 O (1 at 1.94 and 4 at 2.11 Å) [MgO₅ square pyramid]", "In": "5 O (1 at 2.03 and 4 at 2.17 Å) [InO₅ square pyramid]", "O1": "1 Mg at 1.94 Å, 1 In at 2.03 Å and 4 Rb at 2.85 Å", "O2": "2 Mg at 2.11 Å, 2 In at 2.17 Å and 4 Rb (2 at 3.35 and 2 at 3.42 Å)"}, "shortest_distances_of_other_pairs_Å": {"Mg–Mg": 3.18, "Mg–In": 3.2, "In–In": 3.23}, "lowest_mixture_of_other_formulas": [{"formula": "RbInO2", "space_group": "R-3m", "share_of_atoms": 0.667, "formation_energy_eV_per_atom": -1.737, "structure_is_by_analogy": true}, {"formula": "MgO", "space_group": "Fm-3m", "share_of_atoms": 0.333, "formation_energy_eV_per_atom": -2.973, "structure_is_from": "the Materials Project"}], "energy_above_that_mixture_meV_per_atom": 69}, "structure": {"cell": {"a": 5.689, "b": 10.885, "c": 5.698}, "sites": [["Rb", "4c", 0, 0.247, 0.25], ["Mg", "4c", 0, 0.9349, 0.25], ["In", "4c", 0, 0.5701, 0.25], ["O", "4c", 0, 0.7562, 0.25], ["O", "8e", 0.2446, 0, 0]], "relaxed_in": "r²SCAN", "before_relaxation": {"source": "a calculated one from the Alexandria database", "space_group": "Cmcm", "cell": {"a": 5.754, "b": 11.077, "c": 5.763}, "sites": [["Rb", "4c", 0, 0.2473, 0.25], ["Mg", "4c", 0, 0.9339, 0.25], ["In", "4c", 0, 0.5706, 0.25], ["O", "4c", 0, 0.756, 0.25], ["O", "8e", 0.2439, 0, 0]]}}, "notes_on_the_results": {"notes": ["Through its 5 O, Mg shares edges with 2 Mg and 2 In, and corners with 5 In. Through its 5 O, In shares edges with 2 Mg and 2 In, and corners with 5 Mg. That count leaves out Rb.", "No moments survive from a start with parallel spins.", "The band gap is direct, at Γ."]}, "run_times": {"relaxation_and_ground_state": ["The learned potential PET-MAD, first guess at the structure, which DFT may not use (12 atoms): 24 s on 4 vCPUs (Intel Xeon).", "r²SCAN single point, 2 runs (12 atoms): 16 s (72 k-points, spin-polarised) and 17 s (240 k-points) on 4 vCPUs (Intel Xeon).", "r²SCAN relaxation (12 atoms, 72 k-points, 5 steps): 16 s on 4 vCPUs (Intel Xeon).", "r²SCAN single point with band energies, 2 runs (12 atoms, 72 k-points): 9 s (bands at 8 k-points) and 25 s (bands at 76 k-points) on 4 vCPUs (Intel Xeon).", "Together these used 7.1 vCPU-minutes."]}}